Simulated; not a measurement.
{"formula": "NbPtGa", "space_group": "F-43m", "property": "elastic stiffness", "method": {"name": "r²SCAN, from the stresses under strains of about 1% with the atoms relaxed, at 0 K", "program": "dft", "known_error": "In our tests of r²SCAN on semiconductors and insulators without moments, the bulk modulus was typically 6% from the measured one (167 crystals), and the shear modulus 4%, mostly too high (57)."}, "notes": ["The constants are the independent ones, in Voigt's notation.", "The first three moduli are a polycrystal's, as Hill's means of Reuss's and Voigt's bounds, and they give the sound speeds and the Debye temperature. The hydrostatic bulk modulus is a single crystal's, in the limit of zero pressure. The minimum conductivity is Cahill's estimate of what vibrations alone would carry in the same solid fully disordered, at high temperature, and isn't the crystal's.", "An elastically stable crystal can still have unstable vibrations.", "The values leave out spin–orbit coupling.", "The remaining notes are on the crystal's structure and ground state.", "In an intermetallic compound, boride, carbide or silicide of a transition metal, the gap in r²SCAN can be too wide as well as too narrow.", "With spin–orbit coupling a gap in r²SCAN is usually too narrow, so it needn't be nearer the real one than the gap without."], "values": {"bulk_modulus_GPa": 182, "shear_modulus_GPa": 74.4, "young_modulus_GPa": 196, "poisson_ratio": 0.32, "elastically_stable": true, "elastic_constants_GPa": {"C11": 250, "C12": 147, "C44": 95.2}, "density_g_per_cm3": 10.9, "hydrostatic_bulk_modulus_GPa": 182, "bulk_modulus_bounds_GPa": [182, 182], "shear_modulus_bounds_GPa": [71.1, 77.7], "universal_anisotropy_index": 0.46, "bulk_over_shear_modulus": 2.44, "young_moduli_along_x_y_z_GPa": [141, 141, 141], "linear_compressibilities_along_x_y_z_per_TPa": [1.84, 1.84, 1.84], "longitudinal_sound_speed_km_per_s": 5.09, "transverse_sound_speed_km_per_s": 2.62, "mean_sound_speed_km_per_s": 2.93, "debye_temperature_K": 332, "minimum_lattice_thermal_conductivity_W_per_m_K": 0.83}, "structure": {"cell": {"a": 6.027}, "sites": [["Nb", "4a", 0, 0, 0], ["Pt", "4c", 0.25, 0.25, 0.25], ["Ga", "4b", 0.5, 0.5, 0.5]], "relaxed_in": "r²SCAN", "starting_structure": "a calculated one from the Alexandria database"}, "ground_state": {"method": "r²SCAN", "program": "dft", "energy_above_hull_meV_per_atom": 0, "magnetic_order": "none"}, "run_times": {"this_property": ["r²SCAN relaxation in a fixed cell for the elastic constants, 2 runs (3 atoms, 1,024 k-points, 4 steps): 20 s each on 4 vCPUs (AMD EPYC)."]}}